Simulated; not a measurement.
{"formula": "Ca2Pt2O7", "space_group": "Fd-3m", "property": "band gap", "method": {"name": "HSE06, without phonons or spin–orbit coupling", "program": "dft", "known_error": "In our tests HSE06 and r²SCAN disagreed on which magnets are half-metals, as on Co₂MnSi and Co₂FeSi, and we have no test of one spin's gap against measurement."}, "notes": ["HSE06 exaggerates a metal's splitting of the spins, and can make a half-metal of one that really has no such gap, or no moments.", "The calculation keeps the crystal's symmetry, so it could miss a gap that needs orbitals or charges to order, or atoms to pair.", "Spin–orbit coupling, which is left out, can open a gap in a partly filled 4d or 5d shell.", "The remaining notes are on the crystal's structure and ground state.", "Without a U, r²SCAN can turn an insulating oxide or halide with moments into a metal.", "The magnetic orders were compared without spin–orbit coupling, which is strong on Pt, and can change which is lowest.", "r²SCAN can give a metal moments that are too large, or that the real one lacks, and can choose the wrong order."], "caution": "The crystal's structure or ground state is in some doubt; see the notes after the results.", "values": {"band_gap_eV": 0.0, "gap_of_one_spin_eV": 3.3}, "structure": {"origin_choice": 2, "cell": {"a": 10.218}, "sites": [["Ca", "16c", 0, 0, 0], ["Pt", "16d", 0.5, 0.5, 0.5], ["O", "8a", 0.125, 0.125, 0.125], ["O", "48f", 0.4213, 0.125, 0.125]], "relaxed_in": "r²SCAN", "starting_structure": "a calculated one from the Alexandria database"}, "ground_state": {"method": "r²SCAN", "program": "dft", "energy_above_hull_meV_per_atom": 39, "band_gap_eV": 0.0, "band_gap_with_spin_orbit_eV": 0.0, "magnetic_order": "ferromagnetic"}, "notes_on_the_results": {"notes": ["It is a half-metal in HSE06: the majority spin has a gap of 3.30 eV, with the Fermi level about 0.6 eV above the gap's lower edge.", "In r²SCAN it is a half-metal too.", "The remaining notes are on the crystal's structure and ground state.", "The Pt ions lie on a symmetry axis and, by a rough count from the net moment, may have their d level partly filled. Uniform strains that split it led to no clearly lower state, but no run started from a Jahn–Teller distortion that alternates from ion to ion. So r²SCAN could have missed a gap that needs such a distortion, or an order of the orbitals or charges."]}, "run_times": {"this_property": ["HSE06 single point with band energies (22 atoms, 4×4×4 k-mesh, bands at 4 k-points, spin-polarised): 71 s on 16 vCPUs (AMD EPYC).", "PBEsol+U single point (22 atoms, 2×2×2 k-mesh, spin-polarised): 5 s on 4 vCPUs (Intel Xeon 6975P-C).", "HSE06 single point (22 atoms, 4×4×4 k-mesh, spin-polarised): 58 s on 16 vCPUs (AMD EPYC).", "Together these used 35 vCPU-minutes."]}}